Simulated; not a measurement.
{"formula": "Si2SeS3", "space_group": "Cm", "property": "relaxed structure and formation energy", "method": {"name": "r²SCAN+rVV10", "program": "dft", "known_error": "On crystals of molecules or chains in our tests, it missed measured formation enthalpies by 0.07 eV per atom and volumes by 3% on average. Its competing phases and elements may have used any of our builds. Put on one zero, their energies agreed within 0.13 meV per atom in nine of ten, but about one magnetic run in fifty ended in another state."}, "notes": ["A learned potential took the relaxation's first steps, and DFT finished it. No distortion of lower symmetry was looked for, except any that an order of spins or orbitals brings, so the crystal may be unstable against one.", "The hull is built from a list of measured and predicted phases of these elements, in the same method. Most of those were relaxed by a learned potential and then loosely by DFT, which in a few left the potential's cell as it was.", "A label such as S1 counts that element's sites, in the structure's order.", "The formation energy is relative to diamond Si, trigonal Se and orthorhombic S₈.", "Our list of phases has no other structure of this formula, so none was compared.", "The gap in r²SCAN+rVV10 is typically 20 to 30% too narrow, by our tests."], "values": {"formation_energy_eV_per_atom": -0.678, "energy_above_hull_meV_per_atom": 13, "cohesive_energy_eV_per_atom": 4.27, "band_gap_eV": 2.79, "gap_is_direct": false, "least_direct_gap_eV": 3.08, "density_g_per_cm3": 2.52, "volume_Å3_per_atom": 25.36, "magnetic_order": "none", "dimensions_of_bonding": 1, "is_polar": true, "nearest_neighbours_Å": {"Si–S": 2.14, "Si–Se": 2.27}, "neighbours": {"Si": "3 S at 2.14 Å and 1 Se at 2.27 Å [SiS₃Se tetrahedron, angles 99 to 116°]", "Se": "2 Si at 2.27 Å (77° apart)", "S1": "2 Si at 2.14 Å (81° apart)", "S2": "2 Si at 2.14 Å (83° apart)", "S3": "2 Si at 2.14 Å (81° apart)"}, "shortest_distances_of_other_pairs_Å": {"Si–Si": 2.77}, "lowest_mixture_of_other_formulas": [{"formula": "SiS2", "space_group": "P2_1/c", "share_of_atoms": 0.75, "formation_energy_eV_per_atom": -0.753, "structure_is_from": "the Materials Project"}, {"formula": "SiSe2", "space_group": "P2_1/c", "share_of_atoms": 0.25, "formation_energy_eV_per_atom": -0.504, "structure_is_by_analogy": true}], "energy_above_that_mixture_meV_per_atom": 13}, "structure": {"cell": {"a": 11.173, "b": 5.597, "c": 5.618, "beta": 119.97}, "sites": [["Si", "4b", 0, 0.2472, 0], ["Se", "2a", 0.3722, 0, 0.6461], ["S", "2a", 0.1181, 0, 0.9115], ["S", "2a", 0.6164, 0, 0.3186], ["S", "2a", 0.8865, 0, 0.1012]], "relaxed_in": "r²SCAN+rVV10", "before_relaxation": {"source": "a calculated one from the Open Quantum Materials Database", "space_group": "Cm", "cell": {"a": 11.606, "b": 5.648, "c": 5.843, "beta": 119.67}, "sites": [["Si", "4b", 0, 0.2472, 0], ["Se", "2a", 0.3767, 0, 0.6574], ["S", "2a", 0.1168, 0, 0.9214], ["S", "2a", 0.6112, 0, 0.306], ["S", "2a", 0.8892, 0, 0.0951]]}}, "notes_on_the_results": {"notes": ["Through its 1 Se and 3 S, Si shares edges with 2 Si.", "The strongest bonds, judged by their lengths, form chains, and the shortest contact between those is Se–S at 3.66 Å.", "The SiS₂ in the mixture lies 7 meV per atom below a measured form, which is in space group Ibam (COD 1010272).", "The SiSe₂ in the mixture lies 15 meV per atom below a measured form, which is in space group Ibam (COD 2107125).", "No moments survive from a start with parallel spins.", "The band gap is indirect, from a point near k = (0.47, 0, −0.56) to a point near k = (1, 0.14, 0). The least direct gap lies at the zone-boundary point k = (1, 0, 0). Here k is in the reciprocal axes of the conventional cell."]}, "run_times": {"relaxation_and_ground_state": ["The learned potential PET-MAD, first guess at the structure, which DFT may not use (6 atoms): 11 s on 4 vCPUs (Intel Xeon).", "r²SCAN+rVV10 single point (6 atoms, 60 k-points, spin-polarised): 8 s on 4 vCPUs (AMD EPYC).", "r²SCAN+rVV10 relaxation (6 atoms, 60 k-points, 10 steps): 17 s on 4 vCPUs (AMD EPYC).", "r²SCAN+rVV10 relaxation (6 atoms, 245 k-points, 2 steps): 8 s on 16 vCPUs (AMD EPYC).", "r²SCAN+rVV10 single point with band energies, 3 runs (6 atoms, 4×4×4 k-mesh): from 5 s (bands at 10 k-points) to 13 s (bands at 132 k-points) on 4 vCPUs (AMD EPYC), summing to 26 s.", "Together these used 6.3 vCPU-minutes."]}}